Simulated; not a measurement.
{"formula": "AuSbP2F12", "space_group": "P2_1/c", "property": "electric field gradients and quadrupole couplings", "method": {"name": "r²SCAN+rVV10", "program": "dft", "known_error": "These runs use's own PAW data, which differ from the ground state's."}, "notes": ["The gradients are for atoms at rest. Vzz is the tensor's principal value of largest size. A coupling is the size of eQVzz/h, for the isotope's tabulated quadrupole moment Q (Stone, IAEA, INDC(NDS)-0833, 2021). A site's number counts its element's sites in the structure's order.", "Spin–orbit coupling is left out, which can move the gradients at and beside Au and Sb. In our tests it moved some heavy elements' by next to nothing, and Bi's in Bi₂Se₃ by over half.", "The remaining notes are on the crystal's structure and ground state.", "In a crystal of molecules, the gap in r²SCAN+rVV10 was typically 35 to 45% narrower than by G₀W₀ in our tests.", "With spin–orbit coupling a gap in r²SCAN+rVV10 is usually too narrow, so it needn't be nearer the real one than the gap without."], "caution": "Some of these results are doubtful; see the notes after them.", "values": {"sites": {"Au": {"Vzz_1e21_V_per_m2": -74.2, "asymmetry": 0.08, "Vzz_axis": "towards a neighbouring P", "isotope": "197Au", "quadrupole_coupling_size_MHz": 982, "highest_NQR_line_MHz": 491}, "Sb": {"Vzz_1e21_V_per_m2": 1.41, "asymmetry": 0.91, "isotope": "121Sb", "quadrupole_coupling_size_MHz": 18.5, "highest_NQR_line_MHz": 4.97}, "P": {"Vzz_1e21_V_per_m2": -12.9, "asymmetry": 0.02}, "F1": {"Vzz_1e21_V_per_m2": 15.1, "asymmetry": 0.05}, "F2": {"Vzz_1e21_V_per_m2": 15.2, "asymmetry": 0.02}, "F3": {"Vzz_1e21_V_per_m2": 15.2, "asymmetry": 0.06}, "F4": {"Vzz_1e21_V_per_m2": 16.4, "asymmetry": 0.05}, "F5": {"Vzz_1e21_V_per_m2": 16.6, "asymmetry": 0.04}, "F6": {"Vzz_1e21_V_per_m2": 16.1, "asymmetry": 0.08}}}, "structure": {"cell": {"a": 8.04, "b": 8.63, "c": 7.988, "beta": 118.63}, "sites": [["Au", "2a", 0, 0, 0], ["Sb", "2c", 0, 0, 0.5], ["P", "4e", 0.3184, 0.0272, 0.159], ["F", "4e", 0.1413, 0.6067, 0.9024], ["F", "4e", 0.1613, 0.1743, 0.5519], ["F", "4e", 0.1664, 0.5805, 0.2449], ["F", "4e", 0.4042, 0.1122, 0.351], ["F", "4e", 0.4135, 0.1113, 0.0585], ["F", "4e", 0.4306, 0.6251, 0.7163]], "relaxed_in": "r²SCAN+rVV10", "starting_structure": "a calculated one from the Materials Project"}, "ground_state": {"method": "r²SCAN+rVV10", "program": "dft", "energy_above_hull_meV_per_atom": 111, "magnetic_order": "none"}, "notes_on_the_results": {"notes": ["Among the atoms of Au, Vzz lies along 2 different directions.", "By Löwdin's projections in the DFT code, Au's d orbitals hold 9.65 electrons, and dxy + dx²−y² − (dxz + dyz)/2 − dz² is +0.25, with z along the axis of Vzz. These counts move charge from anions to cations, so they compare only between sites with like neighbours, and to about 0.03 electron. A positive imbalance makes Vzz more positive, but uneven p orbitals, which aren't counted, often outweigh it.", "The gradient at Au is less sure than the known error says. Those of linear gold(I) were 11 to 38% too small, and those of square-planar gold(III) up to 1.9 mm/s off, most of all where the measured one is near zero.", "Where the asymmetry is near 1, Vzz's sign and axis say little."]}, "run_times": {"this_property": ["r²SCAN+rVV10 single point with electric field gradients (32 atoms, 90 k-points): 69 s on 4 vCPUs (Intel Xeon).", "r²SCAN+rVV10 single point (32 atoms, 90 k-points): 46 s on 16 vCPUs (Intel Xeon).", "Together these used 17 vCPU-minutes."]}}